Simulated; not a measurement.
{"formula": "Y2CoGe3", "space_group": "Cm", "property": "relaxed structure and formation energy", "method": {"name": "r²SCAN", "program": "dft", "known_error": "On alloys and other crystals with few anions or none in our tests, it missed measured formation enthalpies by 0.05 eV per atom and volumes by 1.5% on average. Its competing phases and elements may have used any of our builds. Put on one zero, their energies agreed within 0.13 meV per atom in nine of ten, but about one magnetic run in fifty ended in another state."}, "notes": ["A learned potential took the relaxation's first steps, and DFT finished it. No distortion of lower symmetry was looked for, except any that an order of spins or orbitals brings, so the crystal may be unstable against one.", "The hull is built from a list of measured and predicted phases of these elements, in the same method. Most of those were relaxed by a learned potential and then loosely by DFT, which in a few left the potential's cell as it was.", "In our tests the cohesive energies of 22 transition metals missed by 0.4 eV per atom on average, and a compound carries its elements' errors in proportion.", "The states at the Fermi level are averaged over about 0.1 eV.", "A label such as Y1 counts that element's sites, in the structure's order.", "The formation energy is relative to hcp Y (ferromagnetic in r²SCAN, unlike the real metal; the moments lower that metal by about 40 meV per Y atom), ferromagnetic fcc Co (lower in r²SCAN than its usual form) and diamond Ge.", "Our list of phases has no other structure of this formula, so none was compared.", "r²SCAN puts the magnetic metals Cr, Fe and Co too low in energy beside many of their compounds, so one that has been made can seem unstable, most of all where that element is among its competing phases. In our tests, the formation energies of CoSb, Co₂P, Zr₂Co, HfCo₂, FeGe, FeSi and Cr₃Si lay about 0.1 to 0.2 eV per atom above measured ones, but those of Pt's alloys with Cr or Fe (CrPt₃, FePt, FePt₃ and Fe₃Pt) lay about as far below."], "structure": {"cell": {"a": 10.499, "b": 4.152, "c": 6.96, "beta": 130.83}, "sites": [["Y", "2a", 0, 0, 0], ["Y", "2a", 0.1125, 0, 0.5861], ["Co", "2a", 0.3804, 0, 0.542], ["Ge", "2a", 0.3646, 0, 0.1815], ["Ge", "2a", 0.6591, 0, 0.9161], ["Ge", "2a", 0.7565, 0, 0.4312]], "relaxed_in": "r²SCAN", "before_relaxation": {"source": "a calculated one from the Alexandria database", "space_group": "Cm", "cell": {"a": 10.48, "b": 4.199, "c": 6.955, "beta": 130.55}, "sites": [["Y", "2a", 0, 0, 0], ["Y", "2a", 0.1162, 0, 0.5925], ["Co", "2a", 0.3805, 0, 0.5457], ["Ge", "2a", 0.3726, 0, 0.1895], ["Ge", "2a", 0.6622, 0, 0.9212], ["Ge", "2a", 0.7544, 0, 0.4263]]}}, "values": {"formation_energy_eV_per_atom": -0.619, "energy_above_hull_meV_per_atom": 120, "cohesive_energy_eV_per_atom": 4.72, "band_gap_eV": 0.0, "states_at_fermi_level_per_eV_per_atom": 0.49, "unenhanced_sommerfeld_coefficient_mJ_per_K2_per_mol_of_atoms": 1.16, "density_g_per_cm3": 6.58, "volume_Å3_per_atom": 19.13, "magnetic_order": "none", "dimensions_of_bonding": 3, "is_polar": true, "nearest_neighbours_Å": {"Co–Ge": 2.3, "Y–Ge": 2.89}, "neighbours": {"Y1": "9 Ge at 2.95 to 3.23 Å, 3 Co (1 at 3.24 and 2 at 3.29 Å) and 4 Y (1 at 3.43, 2 at 3.72 and 1 at 3.76 Å)", "Y2": "8 Ge (2 at 2.89, 2 at 3.07 and 4 at 3.14 Å), 3 Co (1 at 3.02 and 2 at 3.06 Å) and 4 Y (1 at 3.43, 2 at 3.72 and 1 at 3.76 Å)", "Co": "4 Ge (2 at 2.30, 1 at 2.32 and 1 at 2.40 Å) and 6 Y at 3.02 to 3.29 Å", "Ge1": "1 Co at 2.40 Å, 2 Ge at 2.68 Å and 6 Y at 3.07 to 3.21 Å", "Ge2": "1 Co at 2.32 Å, 2 Ge at 2.68 Å and 5 Y (2 at 2.89, 2 at 2.95 and 1 at 3.23 Å) [1 more Ge at 3.02 Å]", "Ge3": "2 Co at 2.30 Å (129° apart), 6 Y (1 at 3.00, 3 at 3.14 and 2 at 3.16 Å) and 1 Ge at 3.02 Å"}, "lowest_mixture_of_other_formulas": [{"formula": "YGe", "space_group": "Cmcm", "share_of_atoms": 0.333, "formation_energy_eV_per_atom": -0.977, "structure_is_from": "the Materials Project"}, {"formula": "Y3CoGe6", "space_group": "Cmcm", "share_of_atoms": 0.333, "formation_energy_eV_per_atom": -0.683, "structure_is_from": "our own calculations"}, {"formula": "YCo2Ge2", "space_group": "I4/mmm", "share_of_atoms": 0.333, "formation_energy_eV_per_atom": -0.557, "structure_is_from": "the Materials Project"}], "energy_above_that_mixture_meV_per_atom": 120}, "notes_on_the_results": {"notes": ["No lower state came from starting with parallel or opposed spins."]}, "run_times": {"relaxation_and_ground_state": ["The learned potential PET-OMat, first guess at the structure, which DFT may not use (6 atoms): 9 s on 4 vCPUs (AMD EPYC).", "r²SCAN single point, 8 runs (6 atoms): from 14 s (288 k-points, light settings) to 38 s (756 k-points) on 4 vCPUs (Intel Xeon), summing to 3.7 min.", "r²SCAN single point, 5 runs (12 atoms, spin-polarised, light settings): from 16 s (160 k-points) to 57 s (150 k-points) on 16 vCPUs, summing to 2.5 min.", "r²SCAN relaxation (6 atoms, 360 k-points, 7 steps): 30 s on 16 vCPUs (Intel Xeon).", "r²SCAN single point with band energies (6 atoms, 400 k-points, bands at 505 k-points): 8 s on 16 vCPUs (AMD EPYC).", "Together these used 65 vCPU-minutes."]}}